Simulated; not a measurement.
{"formula": "Sc6Ni7Al16", "space_group": "Fm-3m", "property": "relaxed structure and formation energy", "method": {"name": "r²SCAN", "program": "dft", "known_error": "On alloys and other crystals with few anions or none in our tests, it missed measured formation enthalpies by 0.05 eV per atom and volumes by 1.5% on average. Its competing phases and elements may have used one too. Put on one zero, their energies agreed within 0.13 meV per atom in nine of ten, but about one magnetic run in fifty ended in another state."}, "notes": ["A learned potential took the relaxation's first steps, and DFT finished it. No distortion of lower symmetry was looked for, except any that an order of spins or orbitals brings, so the crystal may be unstable against one.", "The hull is built from a list of measured and predicted phases of these elements, in the same method. Most of those were relaxed by a learned potential and then loosely by DFT, which in a few left the potential's cell as it was.", "In our tests the cohesive energies of 22 transition metals missed by 0.4 eV per atom on average, and a compound carries its elements' errors in proportion.", "The states at the Fermi level are averaged over about 0.1 eV.", "A label such as Ni1 counts that element's sites, in the structure's order.", "The formation energy is relative to hcp Sc (ferromagnetic in r²SCAN, unlike the real metal; the moments lower it by about 40 meV per atom), ferromagnetic fcc Ni and fcc Al.", "Our list of phases has no other structure of this formula, so none was compared."], "caution": "Some of these results are doubtful; see the notes after them.", "values": {"formation_energy_eV_per_atom": -0.638, "energy_above_hull_meV_per_atom": 12, "cohesive_energy_eV_per_atom": 4.58, "band_gap_eV": 0.0, "states_at_fermi_level_per_eV_per_atom": 0.54, "unenhanced_sommerfeld_coefficient_mJ_per_K2_per_mol_of_atoms": 1.28, "density_g_per_cm3": 4.24, "volume_Å3_per_atom": 15.03, "magnetic_order": "ferromagnetic", "kind_of_order_is_decided_in_this_method": false, "net_moment_μB_per_formula_unit": 2.03, "dimensions_of_bonding": 3, "is_polar": false, "nearest_neighbours_Å": {"Ni–Al": 2.46, "Sc–Al": 2.87}, "neighbours": {"Sc": "8 Al (4 at 2.87 and 4 at 3.00 Å), 4 Ni at 3.08 Å and 4 Sc at 3.35 Å", "Ni1": "8 Al at 2.48 Å [cube]", "Ni2": "8 Al (4 at 2.46 and 4 at 2.65 Å) and 4 Sc at 3.08 Å [icosahedron]", "Al1": "4 Ni (1 at 2.48 and 3 at 2.65 Å), 6 Al (3 at 2.70 and 3 at 2.87 Å) and 3 Sc at 3.00 Å", "Al2": "3 Ni at 2.46 Å, 6 Al (3 at 2.70 and 3 at 2.82 Å) and 3 Sc at 2.87 Å [icosahedron]"}, "lowest_mixture_of_other_formulas": [{"formula": "ScNiAl2", "space_group": "Cmcm", "share_of_atoms": 0.69, "formation_energy_eV_per_atom": -0.686, "structure_is_from": "the Materials Project"}, {"formula": "Ni2Al3", "space_group": "P-3m1", "share_of_atoms": 0.172, "formation_energy_eV_per_atom": -0.64, "structure_is_from": "the Materials Project"}, {"formula": "ScAl3", "space_group": "Pm-3m", "share_of_atoms": 0.138, "formation_energy_eV_per_atom": -0.481, "structure_is_from": "the Materials Project"}], "energy_above_that_mixture_meV_per_atom": 12}, "structure": {"cell": {"a": 12.036}, "sites": [["Sc", "24e", 0.3034, 0, 0], ["Ni", "4a", 0, 0, 0], ["Ni", "24d", 0, 0.25, 0.25], ["Al", "32f", 0.1191, 0.1191, 0.1191], ["Al", "32f", 0.3328, 0.3328, 0.3328]], "relaxed_in": "r²SCAN", "before_relaxation": {"source": "a calculated one from the Materials Project", "space_group": "Fm-3m", "cell": {"a": 12.073}, "sites": [["Sc", "24e", 0.3041, 0, 0], ["Ni", "4a", 0, 0, 0], ["Ni", "24d", 0, 0.25, 0.25], ["Al", "32f", 0.1194, 0.1194, 0.1194], ["Al", "32f", 0.3336, 0.3336, 0.3336]]}}, "notes_on_the_results": {"notes": ["Another state ties with parallel spins, which are shown by convention.", "The relaxed crystal is itself among the listed phases, one from the Materials Project, and the Materials Project or the COD lists a sample in its space group.", "The magnetic order is undecided, since the lowest states are too close to rank with confidence. DFT often gives a metal weak moments that the real one lacks, so this one's may not be real."]}, "run_times": {"relaxation_and_ground_state": ["The learned potential PET-OMat, first guess at the structure, which DFT may not use (29 atoms): 10 s on 4 vCPUs (AMD EPYC).", "r²SCAN single point, 3 runs (29 atoms): from 13 s (4×4×4 k-mesh, light settings) to 26 s (4×4×4 k-mesh, spin-polarised, light settings) on 4 vCPUs (AMD EPYC), summing to 59 s.", "r²SCAN single point, 12 runs: from 9 s (29 atoms, 6×6×6 k-mesh) to 67 s (58 atoms, 108 k-points, spin-polarised) on 16 vCPUs (AMD EPYC), summing to 7.1 min.", "r²SCAN relaxation (29 atoms, 5×5×5 k-mesh, spin-polarised, 5 steps): 31 s on 16 vCPUs (AMD EPYC).", "r²SCAN single point with band energies (29 atoms, 6×6×6 k-mesh, bands at 29 k-points, spin-polarised): 28 s on 16 vCPUs (AMD EPYC).", "Together these used 2.2 vCPU-hours."]}}